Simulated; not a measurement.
{"formula": "PbSeO4", "space_group": "I4_1/a", "property": "effective masses", "method": {"name": "r²SCAN without spin–orbit coupling or phonons, as the bare bands' conductivity masses, averaged over each edge's carriers at 300 K", "program": "Our DFT code and BoltzTraP2 26.3.1", "known_error": "Without spin–orbit coupling, masses in compounds of Tl, Pb, Bi, Po or At can be far off, and in our tests on two lead chalcogenides were about four times the measured ones or more."}, "notes": ["A carrier's mass is the harmonic mean over directions.", "The distance to the next band is the least at one k-point, among the states within 0.1 eV of the edge.", "Spin–orbit coupling on its heavy atoms can change the masses markedly.", "Coordinates of k are in the reciprocal axes of the conventional cell.", "The remaining notes are on the crystal's structure and ground state.", "The gap in r²SCAN is typically 20 to 30% too narrow, by our tests.", "With spin–orbit coupling a gap in r²SCAN is usually too narrow, so it needn't be nearer the real one than the gap without."], "structure": {"origin_choice": 2, "cell": {"a": 5.271, "c": 12.4}, "sites": [["Pb", "4a", 0, 0.25, 0.125], ["Se", "4b", 0, 0.25, 0.625], ["O", "16f", 0.1173, 0.0168, 0.6987]], "relaxed_in": "r²SCAN", "starting_structure": "a calculated one from the Open Quantum Materials Database"}, "values": {"electron_mass_mₑ": 0.57, "electron_masses_by_direction_mₑ": {"in the ab plane": 0.57, "along c": 0.56}, "electron_density_of_states_mass_mₑ": 1.5, "effective_density_of_conduction_states_at_300_K_per_cm3": 4.4e+19, "conduction_bottom_at": "near k = (0.16, 0.4, 1)", "distance_to_the_next_conduction_band_eV": 1.14, "hole_mass_mₑ": 1.5, "hole_masses_by_direction_mₑ": {"in the ab plane": 1.2, "along c": 3.0}, "hole_density_of_states_mass_mₑ": 3.9, "effective_density_of_valence_states_at_300_K_per_cm3": 1.9e+20, "valence_top_at": "near k = (0.4, 0, 0)", "distance_to_the_next_valence_band_eV": 0.16}, "ground_state": {"method": "r²SCAN", "program": "our DFT code", "energy_above_hull_meV_per_atom": 11, "magnetic_order": "none"}, "repeats": [{"of": "a calculation of effective masses", "report": ["Carrier masses, on the structure that our DFT code relaxed, by BoltzTraP2 on VASP's bands in r²SCAN without spin–orbit coupling, whose gap is 3.52 eV. They are averaged over the carriers in all of a band edge's valleys at 300 K, with one relaxation time. Below, k is in the reciprocal axes of the conventional cell.", "Electrons, whose edge lies at a point near k = (0.17, 0.4, 1): 0.57 mₑ in all directions. Their density-of-states mass, with all bands and valleys, is 1.46 mₑ. At the edge's own wavevector, the next band lies 1.61 eV higher. Among the states within 0.1 eV of the edge, that vertical distance falls to about 1.13 eV.", "Holes, whose edge lies at a point near k = (0.39, 0, 0): 1.23 mₑ in the ab plane and 2.98 along c, with a harmonic mean of 1.52. Their density-of-states mass, with all bands and valleys, is 3.86 mₑ. At the edge's own wavevector, the next band lies 0.48 eV lower. Among the states within 0.1 eV of the edge, that vertical distance falls to about 0.16 eV.", "Each run chooses its own uniform k-mesh, which here has 288 points, so part of any difference from another run may be the mesh's."], "run_times": {"this_calculation": ["BoltzTraP2, band interpolation and Boltzmann transport (12 atoms, 3 bands, 653 irreducible k-points): 19 s on 4 vCPUs (Intel Xeon)."]}}], "notes_on_the_results": {"notes": ["The remaining notes are on the crystal's structure and ground state.", "The crystal lies 11 meV per atom above another structure of this formula, a measured one (COD 9014223) in space group P2_1/c."]}, "run_times": {"this_property": ["Our DFT code, r²SCAN single point with band energies, 2 runs (12 atoms, 75 k-points): 7 s (bands at 2 k-points) and 13 s (bands at 49 k-points) on 4 vCPUs (Intel Xeon).", "Our DFT code, r²SCAN single point with band energies, 5 runs (12 atoms, 75 k-points): from 6 s (bands at 119 k-points) to 18 s (bands at 320 k-points) on 16 vCPUs (Intel Xeon), summing to 58 s.", "BoltzTraP2, band interpolation and Boltzmann transport (12 atoms, 3 bands, 664 irreducible k-points): 23 s on 4 vCPUs (AMD EPYC).", "Together these used 18 vCPU-minutes."]}}